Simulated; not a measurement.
{"formula": "ThIr2Zn2", "space_group": "P4/mmm", "property": "Mössbauer parameters", "of": {"nucleus": "193Ir"}, "method": {"name": "r²SCAN", "program": "dft", "known_error": "These runs use's own PAW data, which differ from the ground state's."}, "notes": ["Spin–orbit coupling is left out, which can move the gradients at and beside Th and Ir. In our tests it moved some heavy elements' by next to nothing, and Bi's in Bi₂Se₃ by over half."], "values": {"sites": {"Ir": {"isomer_shift_mm_per_s": 1.25, "quadrupole_splitting_mm_per_s": -4.25, "Vzz_1e21_V_per_m2": -27.6, "asymmetry": 0, "Vzz_axis": "along c (towards a neighbouring Ir)"}}}, "structure": {"cell": {"a": 3.971, "c": 5.85}, "sites": [["Th", "1a", 0, 0, 0], ["Ir", "2h", 0.5, 0.5, 0.2242], ["Zn", "2e", 0, 0.5, 0.5]], "relaxed_in": "r²SCAN", "starting_structure": "a calculated one from the Alexandria database"}, "ground_state": {"method": "r²SCAN", "program": "dft", "energy_above_hull_meV_per_atom": 0, "magnetic_order": "none"}, "notes_on_the_results": {"notes": ["The parameters are for atoms at rest. Velocities are for the γ ray of 73 keV. The splitting has the sign of eQVzz, for the ground level's tabulated quadrupole moment Q of +751 mb (Stone, IAEA, INDC(NDS)-0833, 2021).", "By Löwdin's projections in the DFT code, Ir's d orbitals hold 8.28 electrons, and dxy + dx²−y² − (dxz + dyz)/2 − dz² is +0.12, with z along the axis of Vzz. These counts move charge from anions to cations, so they compare only between sites with like neighbours, and to about 0.03 electron. A positive imbalance makes Vzz more positive, but uneven p orbitals, which aren't counted, often outweigh it.", "The isomer shift is against Ir metal, from the density at the nucleus by a straight line that is fitted to the measured shifts of 7 sites. So few sites make the known error itself unsure, and five of them are complex ions, which we calculated in salts of our own choice."]}, "run_times": {"this_property": ["r²SCAN single point with electric field gradients (5 atoms, 4,356 k-points): 41 s on 4 vCPUs (Intel Xeon).", "r²SCAN single point with electric field gradients on a coarser k-mesh as a check (5 atoms, 2,016 k-points): 17 s on 4 vCPUs (Intel Xeon).", "r²SCAN single point (5 atoms, 972 k-points): 16 s on 4 vCPUs (Intel Xeon).", "Together these used 4.9 vCPU-minutes."]}}